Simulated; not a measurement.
{"formula": "In4Sn3O12", "space_group": "P1", "property": "relaxed structure and formation energy", "method": {"name": "r²SCAN", "program": "dft", "known_error": "On oxides and halides in our tests, it missed measured formation enthalpies by 0.07 eV per atom and volumes by 1% on average. Its competing phases and elements may have used one too. Put on one zero, their energies agreed within 0.13 meV per atom in nine of ten, but about one magnetic run in fifty ended in another state."}, "notes": ["A learned potential took the relaxation's first steps, and DFT finished it. No distortion of lower symmetry was looked for, except any that an order of spins or orbitals brings, so the crystal may be unstable against one.", "The values with spin–orbit coupling rest on a further run, with no atom moved. All the others leave it out.", "The hull is built from a list of measured and predicted phases of these elements, in the same method. Most of those were relaxed by a learned potential and then loosely by DFT, which in a few left the potential's cell as it was.", "A label such as In1 counts that element's sites, in the structure's order.", "The relaxed crystal is itself among the listed phases, one from the Materials Project.", "The gap of an oxide of Zn, Cd, In or tetravalent Sn in r²SCAN is often half the real one."], "structure": {"cell": {"a": 6.184, "b": 6.242, "c": 6.273, "alpha": 99.47, "beta": 99.46, "gamma": 99.46}, "sites": [["In", "1a", 0, 0, 0], ["In", "1a", 0.0924, 0.5525, 0.2547], ["In", "1a", 0.5343, 0.2897, 0.18], ["In", "1a", 0.7058, 0.8153, 0.4666], ["Sn", "1a", 0.2558, 0.0831, 0.5444], ["Sn", "1a", 0.3968, 0.6902, 0.8627], ["Sn", "1a", 0.7922, 0.3746, 0.7243], ["O", "1a", 0.0781, 0.5859, 0.9063], ["O", "1a", 0.2159, 0.2647, 0.294], ["O", "1a", 0.3022, 0.7595, 0.5544], ["O", "1a", 0.3403, 0.0032, 0.9568], ["O", "1a", 0.4521, 0.373, 0.7511], ["O", "1a", 0.478, 0.6252, 0.1739], ["O", "1a", 0.574, 0.105, 0.4609], ["O", "1a", 0.7147, 0.7684, 0.8058], ["O", "1a", 0.8106, 0.2736, 0.0248], ["O", "1a", 0.8144, 0.4975, 0.4479], ["O", "1a", 0.9856, 0.1179, 0.6822], ["O", "1a", 0.9841, 0.8667, 0.2874]], "relaxed_in": "r²SCAN", "before_relaxation": {"source": "a calculated one from the Materials Project", "space_group": "P1", "cell": {"a": 6.271, "b": 6.352, "c": 6.366, "alpha": 99.55, "beta": 99.54, "gamma": 99.73}, "sites": [["In", "1a", 0, 0, 0], ["In", "1a", 0.0904, 0.5512, 0.2546], ["In", "1a", 0.5337, 0.2902, 0.1785], ["In", "1a", 0.7058, 0.815, 0.4665], ["Sn", "1a", 0.256, 0.0828, 0.5433], ["Sn", "1a", 0.397, 0.6906, 0.8625], ["Sn", "1a", 0.7921, 0.3725, 0.7231], ["O", "1a", 0.0773, 0.5851, 0.9077], ["O", "1a", 0.2176, 0.2663, 0.293], ["O", "1a", 0.3008, 0.7587, 0.5546], ["O", "1a", 0.3397, 0.0018, 0.9584], ["O", "1a", 0.453, 0.3733, 0.7518], ["O", "1a", 0.4807, 0.6258, 0.1726], ["O", "1a", 0.5739, 0.1035, 0.4614], ["O", "1a", 0.7154, 0.7685, 0.8038], ["O", "1a", 0.8097, 0.2705, 0.0235], ["O", "1a", 0.8119, 0.496, 0.4461], ["O", "1a", 0.9865, 0.117, 0.6822], ["O", "1a", 0.9859, 0.8665, 0.2877]]}}, "values": {"formation_energy_eV_per_atom": -1.819, "energy_above_hull_meV_per_atom": 40, "cohesive_energy_eV_per_atom": 4.63, "band_gap_eV": 1.79, "gap_is_direct": false, "least_direct_gap_eV": 1.82, "density_g_per_cm3": 7.24, "volume_Å3_per_atom": 12.16, "magnetic_order": "none", "formation_energy_with_spin_orbit_eV_per_atom": -1.814, "band_gap_with_spin_orbit_eV": 1.79, "least_direct_gap_with_spin_orbit_eV": 1.82, "dimensions_of_bonding": 3, "is_polar": true, "nearest_neighbours_Å": {"Sn–O": 2.02, "In–O": 2.1}, "neighbours": {"In1 and In3": "7 O (6 at 2.11 to 2.32 and 1 at 2.70 to 2.80 Å)", "In2 and In4": "7 O at 2.10 to 2.62 Å", "Sn1 and Sn3": "7 O (6 at 2.02 to 2.23 and 1 at 2.57 to 2.70 Å)", "Sn2": "6 O (3 at 2.05, 2 at 2.06 and 1 at 2.09 Å) [SnO₆ octahedron, angles 80 to 99°]", "O1 and O3": "2 Sn at 2.05 to 2.10 Å and 2 In (1 at 2.18 to 2.22 and 1 at 2.62 to 2.70 Å)", "O2, O9 and O10": "1 Sn at 2.02 to 2.09 Å and 3 In at 2.10 to 2.34 Å", "O4 and O8": "2 Sn (1 at 2.05 and 1 at 2.57 to 2.70 Å) and 2 In at 2.13 to 2.19 Å", "O5": "3 Sn (1 at 2.09, 1 at 2.10 and 1 at 2.14 Å) and 1 In at 2.80 Å", "O6": "1 Sn at 2.06 Å and 3 In (1 at 2.16, 1 at 2.18 and 1 at 2.50 Å)", "O7": "2 In at 2.11 and 2.26 Å and 2 Sn at 2.11 and 2.23 Å", "O11": "2 Sn at 2.03 and 2.16 Å and 2 In at 2.23 and 2.39 Å", "O12": "3 In (1 at 2.12, 1 at 2.16 and 1 at 2.21 Å) and 1 Sn at 2.21 Å"}, "shortest_distances_of_other_pairs_Å": {"In–Sn": 3.37, "In–In": 3.38, "Sn–Sn": 3.42}, "lowest_mixture_of_other_formulas": [{"formula": "In2O3", "space_group": "Ia-3", "share_of_atoms": 0.526, "formation_energy_eV_per_atom": -1.851, "structure_is_from": "the Materials Project"}, {"formula": "SnO2", "space_group": "P4_2/mnm", "share_of_atoms": 0.474, "formation_energy_eV_per_atom": -1.869, "structure_is_from": "the Materials Project"}], "energy_above_that_mixture_meV_per_atom": 40}, "measured": ["Measured on In4Sn3O12 (rhombohedral, R-3): density 7.303 g/cm³ (calculated from X-ray cell).", "Measured on In4Sn3O12 (rhombohedral, R-3): density 7.303 g/cm³ (calculated X-ray density, X-ray diffraction).", "Measured on In4Sn3O12 (R-3): optical gap 3.5 eV (rough estimate from transmission spectrum, degenerate n-type sputtered film, optical transmission).", "Measured on In4Sn3O12 (alloy, R-3): optical gap 3.8 eV (film, UV absorption edge).", "Measured on In4Sn3O12 (phase not stated): optical gap 3.5 eV (film, 1e+21 carriers per cm³, 298 K, rough value, sputtered at room temperature, degenerate n-type, optical transmission)."], "notes_on_the_results": {"notes": ["Through their 7 O, In1, In3 and In4 each share edges with 4 In and 5 Sn, and corners with 2 In and 1 Sn. Through its 7 O, In2 shares edges with 6 In and 3 Sn, and corners with 3 Sn. Through their 7 O, Sn1 and Sn3 each share edges with 7 In and 2 Sn, and corners with 1 In and 2 Sn. Through its 6 O, Sn2 shares edges with 4 In and 2 Sn, and corners with 4 In and 2 Sn (Sn–O–Sn 135 to 136°).", "The formation energy is relative to tetragonal In, grey Sn and O₂ molecules.", "Another structure of this formula, one from the Materials Project in space group P-1, lies 1 meV per atom below the crystal, which counts as a tie, and has nearly the same volume.", "No moments survive from a start with parallel spins.", "The band gap is indirect, from the zone-boundary point k = (0.5, 0, −0.5) to Γ. The least direct gap lies at Γ. Here k is in the reciprocal axes of the conventional cell."]}, "run_times": {"relaxation_and_ground_state": ["The learned potential PET-MAD, first guess at the structure, which DFT may not use (19 atoms): 13 s on 4 vCPUs (AMD EPYC).", "r²SCAN single point, 2 runs (19 atoms): 11 s (200 k-points) and 12 s (48 k-points, spin-polarised) on 16 vCPUs (AMD EPYC).", "r²SCAN single point (19 atoms, 36 k-points): 14 s on 4 vCPUs (AMD EPYC).", "r²SCAN relaxation (19 atoms, 48 k-points, 5 steps): 10 s on 16 vCPUs (AMD EPYC).", "r²SCAN single point with band energies, 2 runs (19 atoms, 48 k-points): 9 s (bands at 29 k-points) and 21 s (bands at 175 k-points) on 16 vCPUs (AMD EPYC).", "r²SCAN+SOC single point with band energies (19 atoms, 36 k-points, bands at 13 k-points): 23 s on 16 vCPUs (AMD EPYC).", "Together these used 25 vCPU-minutes."]}}